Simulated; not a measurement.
{"formula": "PdCuAu6", "space_group": "P4/mmm", "property": "plasma frequency and Fermi velocity", "method": {"name": "r²SCAN", "program": "The DFT code and BoltzTraP2 26.3.1", "known_error": "In our tests on 28 metals, its plasma frequencies missed the measured ones by 13% in the median and were mostly too high, most of all in the magnets Fe and FeSn, at 1.7 and 2.6 times the measured."}, "notes": ["BoltzTraP2 interpolated the bands from 6460 irreducible k-points. The sums over the Fermi surface are at 300 K, without spin–orbit coupling. The plasma frequency is Drude's, unscreened. All electrons are taken to have one mean free path λ, which isn't calculated. Correlations that make electrons heavier are left out."], "values": {"plasma_frequency_eV": 7.34, "rms_fermi_velocity_1e5_m_per_s": 10.6, "resistivity_times_mean_free_path_1e-16_ohm_m2": 10.2, "lowest_plasma_frequency_eV": 7.32, "highest_plasma_frequency_eV": 7.37, "resistivity_times_mean_free_path_along_best_axis_1e-16_ohm_m2": 10.2, "resistivity_times_mean_free_path_along_worst_axis_1e-16_ohm_m2": 10.3}, "structure": {"cell": {"a": 4.037, "c": 8.089}, "sites": [["Pd", "1a", 0, 0, 0], ["Cu", "1b", 0, 0, 0.5], ["Au", "1c", 0.5, 0.5, 0], ["Au", "1d", 0.5, 0.5, 0.5], ["Au", "4i", 0, 0.5, 0.2552]], "relaxed_in": "r²SCAN", "starting_structure": "a calculated one from the Alexandria database"}, "ground_state": {"method": "r²SCAN", "program": "dft", "energy_above_hull_meV_per_atom": 9, "magnetic_order": "none"}, "notes_on_the_results": {"notes": ["The plasma frequency is 7.32 eV in the ab plane and 7.37 along c, with a root mean square of 7.34. On their own k-mesh, these sums have 0.30 states per eV and atom at the Fermi level.", "The resistivity times λ is 10.3 × 10⁻¹⁶ Ω m² in the ab plane and 10.2 along c, with a harmonic mean of 10.2."]}, "run_times": {"this_property": ["r²SCAN single point with band energies, 2 runs (8 atoms, 384 k-points): 18 s (bands at 65 k-points) and 28 s (bands at 160 k-points) on 4 vCPUs (AMD EPYC).", "r²SCAN single point with band energies, 16 runs (8 atoms, 384 k-points): from 10 s (bands at 369 k-points) to 23 s (bands at 1,077 k-points) on 16 vCPUs (AMD EPYC), summing to 4.3 min.", "BoltzTraP2, band interpolation and Boltzmann transport, 5 runs (8 atoms, 6 bands): from 13 s (369 irreducible k-points) to 51 s (2,448 irreducible k-points) on 4 vCPUs (AMD EPYC), summing to 1.8 min.", "BoltzTraP2, band interpolation and Boltzmann transport (8 atoms, 6 bands, 6,460 irreducible k-points): 2.9 min on 32 vCPUs (AMD EPYC).", "Together these used 2.9 vCPU-hours."]}}